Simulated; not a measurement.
{"formula": "BaYCuS3", "space_group": "Cmcm", "property": "orbital make-up of the electronic states", "method": {"name": "r²SCAN, with Löwdin's projections of the states", "program": "our DFT code", "known_error": "In our tests on 61 crystals, our DFT code and VASP agreed within 0.05 eV on a centre and 1 point on a share nine times in ten, but another choice of orbitals often changes a share by 10 to 60% of itself, and typically moves a centre by 0.1 eV, or by 0.3 for an early metal's d and 0.7 for a metal's p."}, "notes": ["Our DFT code projects the states on free atoms' orbitals, made orthogonal by Löwdin's method, and our own script averages over energy, so counts and shares are approximate.", "A shell's centre is the mean energy of the middle 80% of its filled states, over all its element's atoms, and its marks are the means around their 10% and 90% points. Its count includes its share of the bonds, so a formally empty shell has one too.", "Energies are from the valence-band top, and states are counted down to −12 eV, or −17 for Ba 5p, Y 4d and S 3p. A shell may have gaps between its marks, so its centre is a mean and needn't be a level. Weight in a distant band can pull a mark far out, and the centre too.", "The shares of the highest filled and the lowest empty state are means over any states that are degenerate with them. Those within 0.3 eV can differ, since a flatter band nearby can outweigh that state.", "The rest of the states lies in shells that aren't named, such as most elements' outer s, or in no orbital, as between the atoms. Most metals' empty p shells aren't projected on, so their neighbours' counts and shares take in part of that weight.", "The empty d shell of Ba is projected on for the shares, and not for the counts.", "The d shells of Ba and Y are wide enough to take in part of the neighbours' states, so their weight in the filled states can be too high.", "These states are calculated without spin–orbit coupling, which would split Ba 5p.", "The remaining notes are on the crystal's structure and ground state.", "r²SCAN puts Cu's and Ag's filled d levels too high, so such a compound's gap is typically 0.6 to 1.1 eV too narrow, and can close."], "structure": {"cell": {"a": 4.012, "b": 13.524, "c": 10.242}, "sites": [["Ba", "4c", 0, 0.256, 0.25], ["Y", "4a", 0, 0, 0], ["Cu", "4c", 0, 0.5321, 0.25], ["S", "4c", 0, 0.9347, 0.25], ["S", "8f", 0, 0.3687, 0.5644]], "relaxed_in": "r²SCAN", "starting_structure": "a calculated one from the Materials Project"}, "values": {"filled_shells": {"Ba 5p": {"electrons_per_atom": 6.0, "centre_eV": -12.84, "lower_mark_eV": -13.7, "upper_mark_eV": -11.9}, "Y 4d": {"electrons_per_atom": 1.9, "centre_eV": null, "lower_mark_eV": null, "upper_mark_eV": -1.1}, "Cu 3d": {"electrons_per_atom": 9.7, "centre_eV": -1.75, "lower_mark_eV": -3.4, "upper_mark_eV": -0.5}, "S 3p": {"electrons_per_atom": 5.0, "centre_eV": -2.82, "lower_mark_eV": -4.3, "upper_mark_eV": -0.8}}, "shares_within_0.3_eV_of_the_valence_band_top_percent": {"S 3p": 50, "Cu 3d": 44, "Ba 5d": 2, "Y 4d": 2, "the rest": 2}, "shares_within_0.3_eV_of_the_conduction_band_bottom_percent": {"Y 4d": 44, "Ba 5d": 39, "S 3p": 6, "Cu 3d": 5, "the rest": 6}, "shares_of_the_highest_filled_state_percent": {"S 3p": 57, "Cu 3d": 41, "Ba 5d": 1, "the rest": 1}, "shares_of_the_lowest_empty_state_percent": {"Y 4d": 43, "Ba 5d": 39, "Cu 3d": 7, "S 3p": 5, "the rest": 6}}, "ground_state": {"method": "r²SCAN", "program": "our DFT code", "energy_above_hull_meV_per_atom": 0, "magnetic_order": "none"}, "notes_on_the_results": {"notes": ["Part of Y 4d lies far down, among the s bands, which pull its lower mark down to −12.4 eV, and can pull its centre too, which comes out at −3.94 eV, so neither is given as a value.", "The highest energy at which Ba 5p holds most of the states is −12.37 eV, with no empty range between that and the next filled states."]}, "run_times": {"this_property": ["Our DFT code, r²SCAN single point with density of states, 2 runs (12 atoms, 147 k-points, 1,350-point k-mesh for the density of states): 18 to 39 s each on 16 vCPUs.", "Of these, the runs added for the analysis of the shells used 4.8 vCPU-minutes.", "Of these, the runs added for the analysis of the band edges used 10 vCPU-minutes."]}}